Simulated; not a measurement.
{"formula": "Na2NiCoF6", "space_group": "P2_1/c", "property": "a calculation that gave no result", "of": {"calculation": "magnetocrystalline anisotropy", "settings": {"functional": "r2SCAN", "self-consistent": false}}, "method": {"name": "magnetocrystalline anisotropy, for the crystal as relaxed in r²SCAN+U (U = 2.4 eV on Ni and 2.3 eV on Co)", "program": "dft"}, "notes": ["The remaining notes are on the crystal's structure and ground state.", "In our tests on five chlorides and bromides, the gap in r²SCAN with a U was up to 1.5 eV too narrow. We have tested no fluoride, whose gap may be several eV too narrow.", "r²SCAN+U can choose the wrong magnetic order, or give one to a crystal that really has none."], "structure": {"cell": {"a": 5.364, "b": 5.567, "c": 9.412, "beta": 125.06}, "sites": [["Na", "4e", 0.2653, 0.0608, 0.7472], ["Ni", "2a", 0, 0, 0], ["Co", "2d", 0.5, 0, 0.5], ["F", "4e", 0.1381, 0.0378, 0.2477], ["F", "4e", 0.2478, 0.7002, 0.0559], ["F", "4e", 0.3606, 0.1977, 0.0584]], "relaxed_in": "r²SCAN+U (U = 2.4 eV on Ni and 2.3 eV on Co)", "starting_structure": "a calculated one from the Alexandria database"}, "ground_state": {"method": "r²SCAN+U", "program": "dft", "energy_above_hull_meV_per_atom": 3, "magnetic_order": "ferrimagnetic"}, "notes_on_the_results": {"notes": ["The anisotropy is not settled, since the spins' response to spin–orbit coupling comes out unstable. An unstable response may be the method's fault, or the calculated collinear order may be no minimum."]}, "run_times": {"this_calculation": ["r²SCAN single point with force-theorem magnetic anisotropy, stopped by an error, 3 runs (20 atoms, 54 k-points, spin-polarised): 1.7 to 3.5 min each on 16 vCPUs (Intel Xeon), summing to 7.7 min."]}}